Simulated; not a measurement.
{"formula": "SrAg2ScF8", "space_group": "P-1", "property": "orbital make-up of the electronic states", "method": {"name": "r²SCAN, with Löwdin's projections of the states", "program": "our DFT code", "known_error": "In our tests on 61 crystals, our DFT code and VASP agreed within 0.05 eV on a centre and 1 point on a share nine times in ten, but another choice of orbitals often changes a share by 10 to 60% of itself, and typically moves a centre by 0.1 eV, or by 0.3 for an early metal's d and 0.7 for a metal's p."}, "notes": ["Our DFT code projects the states on free atoms' orbitals, made orthogonal by Löwdin's method, and our own script averages over energy, so counts and shares are approximate.", "A shell's centre is the mean energy of the middle 80% of its filled states, over all its element's atoms, and its marks are the means around their 10% and 90% points. Its count includes its share of the bonds, so a formally empty shell has one too.", "What a shell has below the lowest energy that is counted, as in the 2s bands of N, O and F, is left out, so its count can be short.", "Energies are from the valence-band top, and states are counted down to −12 eV. A shell may have gaps between its marks, so its centre is a mean and needn't be a level. Weight in a distant band can pull a mark far out, and the centre too.", "The shares of the highest filled and the lowest empty state are means over any states that are degenerate with them. Those within 0.3 eV can differ, since a flatter band nearby can outweigh that state.", "The rest of the states lies in shells that aren't named, such as most elements' outer s, or in no orbital, as between the atoms. Most metals' empty p shells aren't projected on, so their neighbours' counts and shares take in part of that weight.", "The empty d shell of Sr is projected on for the shares, and not for the counts.", "The d shells of Sr and Sc are wide enough to take in part of the neighbours' states, so their weight in the filled states can be too high.", "The remaining notes are on the crystal's structure and ground state.", "r²SCAN can choose the wrong magnetic order, or give one to a crystal that really has none."], "caution": "The crystal's structure or ground state is in some doubt; see the notes after the results.", "structure": {"cell": {"a": 4.282, "b": 5.443, "c": 7.325, "alpha": 91.36, "beta": 89.89, "gamma": 95.05}, "sites": [["Ag", "2i", 0.4892, 0.4977, 0.744], ["Sr", "1a", 0, 0, 0], ["Sc", "1b", 0, 0, 0.5], ["F", "2i", 0.0722, 0.7738, 0.2818], ["F", "2i", 0.0707, 0.7727, 0.7096], ["F", "2i", 0.4171, 0.2258, 0.5052], ["F", "2i", 0.4967, 0.2609, 0.0057]], "relaxed_in": "r²SCAN", "starting_structure": "a calculated one from the Alexandria database"}, "values": {"filled_shells": {"Ag 4d": {"electrons_per_atom": 9.6, "centre_eV": -1.56, "lower_mark_eV": -4.1, "upper_mark_eV": -0.5}, "Sc 3d": {"electrons_per_atom": 1.0, "centre_eV": -4.14, "lower_mark_eV": -4.9, "upper_mark_eV": -2.3}, "F 2p": {"electrons_per_atom": 5.7, "centre_eV": -3.46, "lower_mark_eV": -4.7, "upper_mark_eV": -1.9}}, "shares_within_0.3_eV_of_the_valence_band_top_percent": {"Ag 4d": 71, "F 2p": 26, "the rest": 2}, "shares_within_0.3_eV_of_the_conduction_band_bottom_percent": {"Ag 4d": 67, "F 2p": 31, "the rest": 1}, "shares_of_the_highest_filled_state_percent": {"Ag 4d": 69, "F 2p": 29, "the rest": 2}, "shares_of_the_lowest_empty_state_percent": {"Ag 4d": 69, "F 2p": 28, "Sc 3d": 1, "the rest": 3}}, "ground_state": {"method": "r²SCAN", "program": "our DFT code", "energy_above_hull_meV_per_atom": 63, "magnetic_order": "antiferromagnetic", "kind_of_order_is_decided_in_this_method": false}, "notes_on_the_results": {"notes": ["The remaining notes are on the crystal's structure and ground state.", "The magnetic order is undecided, since the lowest states are too close to rank with confidence.", "The gap depends on the order: in r²SCAN and on the same k-points, another state, with a net moment of 1.0 μB per formula unit, has a gap that is 0.11 eV narrower.", "Without a U, the gap in r²SCAN of a compound with moments on an open d shell can be several times too narrow."]}, "run_times": {"this_property": ["Our DFT code, r²SCAN single point with density of states, 2 runs (24 atoms, 84 k-points, 520-point k-mesh for the density of states, spin-polarised): 90 s to 1.9 min each on 16 vCPUs (AMD EPYC).", "Of these, the runs added for the analysis of the shells (methods run: r²SCAN) used 24 vCPU-minutes.", "Of these, the runs added for the analysis of the band edges (methods run: r²SCAN) used 31 vCPU-minutes.", "A calculation may also rest on runs that weren't added for it."]}}